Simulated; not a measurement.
{"conductor": "NiAl (CsCl type)", "space_group": "Pm-3m (221)", "shape": "a free-standing (111) film with both faces ending in Al", "atoms_in_the_bare_cut's_repeat": "Al7Ni6", "cover_on_the_upper_face": "H", "nominal_thickness_nm_at_r²SCAN's_lattice": 1.07, "series": ["The (111) films of NiAl (CsCl type) with both faces ending in Al, with H on the upper face", "Covers on the 1.07 nm (111) film of NiAl (CsCl type) with both faces ending in Al"], "about": "The ballistic conductance counts the channels that are open along the current, with the atoms at rest. It's the most that this perfect periodic structure could pass, with ideal contacts, and isn't a resistivity: a real line conducts far less once it's longer than a mean free path, and roughness can scatter its surface's states most.", "method": "Plane-wave PAW DFT in VASP, in r²SCAN, PBEsol and RPBE, at 450 eV, with the datasets H, Al and Ni, about 13 Å of vacuum and no dipole correction. The structure is r²SCAN's, and in PBEsol and RPBE it's scaled evenly to that method's own bulk volume, without being relaxed again. The self-consistent run, which gives the work function, has a Gaussian smearing of 0.06 eV, and k-points that span 60 Å or more. In its fixed potential we took the bands and their slopes at 1087 k-points in r²SCAN, on a mesh that is 2 times as fine near the Fermi level. Our own script then continued each level linearly across its cell of that mesh, found the chemical potential at 300 K, and averaged the number of open channels over the electrons' energies. The bulk's values are calculated likewise, along the same direction. The nominal thickness is that of a layer that holds the conductor's atoms at the bulk's mean volume for an atom. The adsorption energy is over the bare film and half of a molecule of H2, at 0 K and with no zero-point energy, so a negative one binds. 1 fΩ m² is 10⁻¹⁵ Ω m², and one quantum is 77.5 µS.", "structure_found_by": "It's a flat cut through the crystal. It keeps r²SCAN's bulk lattice along its plane, in the shortest repeat. PBEsol relaxed all its atoms, both as cut and from a shaken start with no symmetry. The shaken one ended no lower, to within 6 meV, so r²SCAN then relaxed the other. Longer repeats and other packings weren't searched, so it needn't be the lowest form, and a real film might reconstruct or break up. One H atom in each repeat was then set on the upper face at 6 places in turn, and the whole film was shaken and relaxed in PBEsol. Those ended up to 0.24 eV apart, and r²SCAN relaxed the lowest, in any symmetry that it nearly had and that cost it no energy. It did the same for the next that was over 0.02 eV higher, and this is the lower of the two. Other coverages, other orders and starts beneath the face weren't tried. The cover has one atom in each repeat of the bare film, or 7.1 per nm². It's perfectly ordered, so it changes the bands but scatters nothing. Its atoms lie 4.0 Å apart, in rows that are 3.5 Å apart and run at 0° to [10-1] and 90° to [1-21]. r²SCAN's relaxation has 0.1 eV of smearing, and k-points that span 40 Å or more. With those it also tried a start with parallel moments and one with mixed signs. No moment of 0.1 μB stayed that lowers the cell by 3 meV, so the final runs start with no spin.", "tests": "Our sums gave free electrons' exact conductance within 1% in one, two and three dimensions, but they can miscount at a node or a small gap, usually upwards, unless the mesh there is very fine. Several metals' bulk conductances are within about 1% of those that a second code, our DFT code, gave by another method, and CoSi's and CuAl2's within 3%. A finer mesh moved most tested bulks' by at most about 1%. In seven films, of Cu, Ru, Mo, NiAl, MoP, CoSi and NbAs, a cutoff of 600 eV, 5 Å more vacuum, denser k-points or a finer mesh for the bands moved r²SCAN's conductance by at most 1.1%, its excess energy by 0.4% and its work function by 0.03 eV (0.7%). ", "lab_check": "The conductance hasn't been checked against measurements. The work functions missed our check, on 24 clean faces of ten elements, in films of 1.5 nm or more, against Derry, Kern and Worth's recommended values (as arXiv:1902.07811 quotes them). On average r²SCAN's were 0.28 eV (5.9%) off, PBEsol's 0.20 eV (4.2%) and RPBE's 0.41 eV (8.7%), mostly too low, where our mark was 5%. Their changes between faces were 38 to 43% off, against a mark of 35%, though about 89% had the right sign.", "results": {"r²SCAN": {"ballistic_conductance_along": {"[10-1]": {"in_quanta_of_2e2_over_h_per_nm_of_width": 10.4, "per_area_of_the_cross_section_per_fOhm_m2": 0.751, "the_bulk's_per_fOhm_m2": 1.03, "over_the_bulk's": 0.73, "over_the_bare_film's": 1.06, "quanta_with_the_chemical_potential_shifted_by_eV": {"-0.2": 8.95, "-0.1": 9.89, "+0.1": 9.49, "+0.2": 9.48}, "conductivity_over_the_bulk's_if_all_states_had_one_lifetime": 0.547}, "[1-21]": {"in_quanta_of_2e2_over_h_per_nm_of_width": 10.1, "per_area_of_the_cross_section_per_fOhm_m2": 0.731, "the_bulk's_per_fOhm_m2": 1.05, "over_the_bulk's": 0.699, "over_the_bare_film's": 1.02, "quanta_with_the_chemical_potential_shifted_by_eV": {"-0.2": 9.29, "-0.1": 10.2, "+0.1": 9.32, "+0.2": 9.34}, "conductivity_over_the_bulk's_if_all_states_had_one_lifetime": 0.496}}, "density_of_states_at_the_chemical_potential_per_eV_and_atom_of_the_conductor": 0.627, "the_bulk's_density_of_states": 0.391, "mean_of_the_two_faces'_work_functions_eV": 4.05, "adsorption_energy_eV_per_atom": -0.24}, "PBEsol": {"lengths_scaled_by": 1.0003, "ballistic_conductance_along": {"[10-1]": {"in_quanta_of_2e2_over_h_per_nm_of_width": 10.6, "per_area_of_the_cross_section_per_fOhm_m2": 0.763, "the_bulk's_per_fOhm_m2": 1.03, "over_the_bulk's": 0.74, "over_the_bare_film's": 1.07, "quanta_with_the_chemical_potential_shifted_by_eV": {"-0.2": 9.07, "-0.1": 9.99, "+0.1": 9.69, "+0.2": 9.86}, "conductivity_over_the_bulk's_if_all_states_had_one_lifetime": 0.559}, "[1-21]": {"in_quanta_of_2e2_over_h_per_nm_of_width": 10.5, "per_area_of_the_cross_section_per_fOhm_m2": 0.757, "the_bulk's_per_fOhm_m2": 1.05, "over_the_bulk's": 0.722, "over_the_bare_film's": 1.06, "quanta_with_the_chemical_potential_shifted_by_eV": {"-0.2": 9.51, "-0.1": 10.4, "+0.1": 9.57, "+0.2": 9.73}, "conductivity_over_the_bulk's_if_all_states_had_one_lifetime": 0.524}}, "density_of_states_at_the_chemical_potential_per_eV_and_atom_of_the_conductor": 0.633, "the_bulk's_density_of_states": 0.401, "mean_of_the_two_faces'_work_functions_eV": 4.08, "adsorption_energy_eV_per_atom": -0.33}, "RPBE": {"lengths_scaled_by": 1.0186, "ballistic_conductance_along": {"[10-1]": {"in_quanta_of_2e2_over_h_per_nm_of_width": 10.4, "per_area_of_the_cross_section_per_fOhm_m2": 0.739, "the_bulk's_per_fOhm_m2": 0.997, "over_the_bulk's": 0.741, "over_the_bare_film's": 1.07, "quanta_with_the_chemical_potential_shifted_by_eV": {"-0.2": 9.09, "-0.1": 9.83, "+0.1": 9.74, "+0.2": 10.1}, "conductivity_over_the_bulk's_if_all_states_had_one_lifetime": 0.574}, "[1-21]": {"in_quanta_of_2e2_over_h_per_nm_of_width": 10.5, "per_area_of_the_cross_section_per_fOhm_m2": 0.743, "the_bulk's_per_fOhm_m2": 1.01, "over_the_bulk's": 0.732, "over_the_bare_film's": 1.07, "quanta_with_the_chemical_potential_shifted_by_eV": {"-0.2": 9.39, "-0.1": 10.2, "+0.1": 9.6, "+0.2": 10.1}, "conductivity_over_the_bulk's_if_all_states_had_one_lifetime": 0.54}}, "density_of_states_at_the_chemical_potential_per_eV_and_atom_of_the_conductor": 0.634, "the_bulk's_density_of_states": 0.425, "mean_of_the_two_faces'_work_functions_eV": 4.0, "adsorption_energy_eV_per_atom": -0.1}}, "agreement_on_the_conductance_per_area": {"[10-1]": {"range_across_methods_as_percent_of_their_mean": 3, "it_is": "below the bulk's in every method"}, "[1-21]": {"range_across_methods_as_percent_of_their_mean": 3, "it_is": "below the bulk's in every method"}}, "inside_the_film": {"about": "In r²SCAN. The shares of the conductance along [10-1] weigh each state by its projections on the atoms' spheres, which favour d orbitals.", "layers": 13, "spacings_of_the_top_layers_in_the_bulk_and_here_A": [[0.826, 0.645], [0.826, 0.903], [0.826, 0.816]], "the_cover": {"atoms_per_nm2": 7.1, "height_over_the_conductor's_highest_atom_A": 0.78, "bonds_within_1.25_times_its_shortest_A": {"Ni": [1.56], "Al": [1.85]}, "percent_of_the_conductance": 0.5}, "percent_of_the_conductance_by_layer_from_the_top": [["Al", 2.4], ["Ni", 13.4], ["Al", 1.9], ["Ni", 15.6], ["Al", 1.2], ["Ni", 13.5], ["Al", 1.2], ["Ni", 16.1], ["Al", 1.3], ["Ni", 16.0], ["Al", 1.6], ["Ni", 12.7], ["Al", 2.5]]}, "structure_in_r²SCAN": {"repeat_A": [[4.0469, 0.0, 0.0], [2.0234, 3.5047, 0.0]], "currents'_directions": {"[10-1]": [1.0, 0.0, 0.0], "[1-21]": [0.0, -1.0, 0.0]}, "atoms_A": [["Al", 0.064, -0.032, 7.466], ["Ni", 2.087, 1.141, 8.299], ["Al", 4.111, 2.301, 8.97], ["Ni", 0.064, -0.045, 9.896], ["Al", 2.087, 1.121, 10.708], ["Ni", 4.111, 2.281, 11.512], ["Al", 0.064, -0.051, 12.362], ["Ni", 2.087, 1.119, 13.173], ["Al", 4.111, 2.287, 14.012], ["Ni", 0.064, -0.043, 14.833], ["Al", 2.087, 1.12, 15.649], ["Ni", 4.111, 2.317, 16.552], ["Al", 0.064, -0.007, 17.197], ["H", 0.064, 1.673, 17.975]]}, "run_times": ["r²SCAN relaxation of a bulk crystal, in VASP, 4 runs (1 to 2 atoms): 11 to 28 s each on 16 vCPUs (AMD EPYC).", "r²SCAN bands of a bulk crystal, in VASP (2 atoms): 209 s on 16 vCPUs (AMD EPYC).", "PBEsol relaxation of a bulk crystal, in VASP, 4 runs (1 to 2 atoms): 6 to 8 s each on 16 vCPUs (AMD EPYC).", "PBEsol bands of a bulk crystal, in VASP (2 atoms): 84 s on 16 vCPUs (AMD EPYC).", "RPBE relaxation of a bulk crystal, in VASP, 4 runs (1 to 2 atoms): 6 to 10 s each on 16 vCPUs (AMD EPYC).", "RPBE bands of a bulk crystal, in VASP (2 atoms): 85 s on 16 vCPUs (AMD EPYC).", "PBEsol relaxation of a film, in VASP, 10 runs (13 to 14 atoms): 44 to 1,312 s each on 16 vCPUs (AMD EPYC, Intel Xeon).", "r²SCAN relaxation of a film, in VASP, 3 runs (13 to 14 atoms): 159 to 651 s each on 16 vCPUs (AMD EPYC, Intel Xeon).", "r²SCAN single point of a film, in VASP, 7 runs (13 to 14 atoms): 225 to 1,273 s each on 16 vCPUs (AMD EPYC, Intel Xeon).", "r²SCAN bands of a film, in VASP, 2 runs (13 to 14 atoms): 4,679 to 5,576 s each on 16 vCPUs (AMD EPYC, Intel Xeon).", "r²SCAN single point of a bulk crystal, in VASP, 2 runs (1 to 2 atoms): 20 to 50 s each on 16 vCPUs (AMD EPYC, Intel Xeon).", "PBEsol bands of a film, in VASP, 2 runs (13 to 14 atoms): 803 to 1,776 s each on 16 vCPUs (AMD EPYC).", "PBEsol single point of a bulk crystal, in VASP, 2 runs (1 to 2 atoms): 5 to 26 s each on 16 vCPUs (AMD EPYC, Intel Xeon).", "RPBE bands of a film, in VASP, 2 runs (13 to 14 atoms): 1,400 to 2,081 s each on 16 vCPUs (AMD EPYC).", "RPBE single point of a bulk crystal, in VASP, 2 runs (1 to 2 atoms): 25 to 37 s each on 16 vCPUs (AMD EPYC, Intel Xeon).", "r²SCAN relaxation of a molecule, in VASP, 2 runs (2 atoms): 26 to 31 s each on 16 vCPUs (AMD EPYC).", "r²SCAN single point of a molecule, in VASP (2 atoms): 12 s on 16 vCPUs (AMD EPYC).", "PBEsol single point of a film, in VASP (13 atoms): 79 s on 16 vCPUs (AMD EPYC).", "PBEsol relaxation of a molecule, in VASP, 2 runs (2 atoms): 6 to 11 s each on 16 vCPUs (AMD EPYC, Intel Xeon).", "PBEsol single point of a molecule, in VASP (2 atoms): 7 s on 16 vCPUs (AMD EPYC).", "RPBE single point of a film, in VASP (13 atoms): 101 s on 16 vCPUs (AMD EPYC).", "RPBE relaxation of a molecule, in VASP, 2 runs (2 atoms): 6 to 25 s each on 16 vCPUs (AMD EPYC).", "RPBE single point of a molecule, in VASP (2 atoms): 8 s on 16 vCPUs (AMD EPYC)."]}